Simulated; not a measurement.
{"formula": "BaIn(BF4)F2", "space_group": "P1", "property": "lattice thermal conductivity", "of": {"temperature_K": 600}, "method": {"name": "the phonons' Boltzmann equation with three-phonon, four-phonon and isotope scattering, and wave-like tunnelling between branches, on forces from r²SCAN+rVV10", "program": "The DFT code, phono3py 4.13 and FourPhonon 1.3, with our own scripts for the force constants", "known_error": "In our tests near 300 K, some in PBEsol, crystals that were too anharmonic for this method or had imaginary modes came out at 0.3 to 4 times the measured value."}, "notes": ["The crystal is taken as perfectly ordered, and any mixing of its elements on one kind of site, as in a solid solution, would usually lower the conductivity, and greatly if their masses differ widely.", "An element's sites are numbered in the order in which the structure lists them.", "Wavevectors q are in the reciprocal axes of the conventional cell.", "The remaining notes are on the crystal's structure and ground state.", "The gap of a halide in r²SCAN+rVV10 is typically 25 to 35% too narrow, by our tests."], "caution": "Some of these results are doubtful; see the notes after them.", "values": {"conductivity_W_per_m_K": null}, "structure": {"cell": {"a": 4.486, "b": 4.787, "c": 7.207, "alpha": 70.2, "beta": 73.05, "gamma": 90.13}, "sites": [["Ba", "1a", 0, 0, 0], ["In", "1a", 0.6384, 0.7315, 0.6136], ["B", "1a", 0.2704, 0.3619, 0.2964], ["F", "1a", 0.1312, 0.5822, 0.8309], ["F", "1a", 0.2614, 0.1968, 0.4977], ["F", "1a", 0.3895, 0.6602, 0.2406], ["F", "1a", 0.4594, 0.2428, 0.154], ["F", "1a", 0.5921, 1.0239, 0.8091], ["F", "1a", 0.9685, 0.3591, 0.2751]], "relaxed_in": "r²SCAN+rVV10", "starting_structure": "a calculated one from the Alexandria database"}, "ground_state": {"method": "r²SCAN+rVV10", "program": "dft", "energy_above_hull_meV_per_atom": 63, "magnetic_order": "none"}, "notes_on_the_results": {"notes": ["The conductivity isn't settled, since at 600 K the calculated widths of its phonons are on average 43.4% of their frequencies, counting none as over 100%, and we trust this perturbation theory only up to 8%. Without four-phonon scattering, whose calculated rates are unsure once they are so high, the mean width would be 11.7%. The fitted force constants give no imaginary phonon.", "The solution itself came to 0.57 W/(m K), as a mean over directions. That and the figures below may be far off, and count as no values. In our tests, crystals that were too anharmonic mostly came out at 0.4 to 0.9 times their measured conductivities, but CuI at 4 times. The force constants were fitted to the forces in 296 randomly displaced supercells, with Born charges found by perturbation theory with r²SCAN.", "By direction, the solution came to 0.55 W/(m K) along a, 0.59 along b and 0.57 along c, and its principal values are 0.54, 0.57 and 0.60. The lowest lies 45° from a.", "The heat capacity is 2.48 MJ/(m³ K). In displacements as large as classical thermal motion's, the cubic forces are 26% of the harmonic ones. The strongest bonds set that figure, which says little of a loosely held atom. Over all the modes, most of which carry little heat, the phonons' widths are on average 43.4% of their frequencies, and would be 11.7% without four-phonon scattering. Four-phonon collisions make 57% of the scattering of those that carry the heat.", "Half of the heat is carried by phonons below 35 cm⁻¹, and nine tenths below 314, in a spectrum that reaches 1146 and whose widest gap runs from 532 to 773. Half is carried by free paths of over 0.64 nm, in modes that hold 0.85% of the heat capacity. Half is carried by phonons that are faster than 1.8 km/s, and half by those that live longer than 0.43 ps. These medians follow whichever modes still carry the heat, so more scattering can raise them.", "By frequency, in steps of 100 cm⁻¹ from zero, the shares of the heat are 68, 13, 6, 7, 0 and 3%, with 3% above 600. By branch, counted from the lowest at each wavevector, the first 6 carry 19, 26, 17, 3, 1 and 1%, and the other 21 together 34%.", "These are the 8 modes with the largest shares of the heat on this mesh of 1,001 wavevectors, each with its number of equivalent wavevectors, its frequency, speed and lifetime, and their joint share: branch 2 at q = (1/13, 0, 0), ×2, 13 cm⁻¹, 2.2 km/s, 5.5 ps, 3.1%; branch 3 at q = (1/13, 0, 0), ×2, 22 cm⁻¹, 3.5 km/s, 2.2 ps, 3.0%; branch 3 at q = (0, 0, 1/7), ×2, 20 cm⁻¹, 2.4 km/s, 3.0 ps, 2.4%; branch 2 at q = (0, 1/11, 1/11), ×2, 15 cm⁻¹, 2.1 km/s, 3.2 ps, 1.9%; branch 2 at q = (0, 0, 1/7), ×2, 16 cm⁻¹, 2.1 km/s, 3.1 ps, 1.8%; branch 1 at q = (1/13, 0, 1/7), ×2, 9 cm⁻¹, 2.1 km/s, 3.2 ps, 1.8%; branch 1 at q = (0, 0, 1/7), ×2, 12 cm⁻¹, 2.3 km/s, 2.3 ps, 1.6%; branch 3 at q = (1/13, 0, 1/7), ×2, 27 cm⁻¹, 3.2 km/s, 1.2 ps, 1.6%. The modes nearest Γ also stand for the longer waves that the mesh misses, so their shares, and those of the lowest frequencies, depend on the mesh. The four-phonon rates are sampled at random, so the lifetime and share of a mode that is scattered mostly that way can be far off.", "It would be 30% higher without four-phonon scattering, the same with one isotope of each element, and the same by relaxation times, which treat every collision as resisting the flow. Tunnelling between modes gives 85% of it, or 0.49 W/(m K), which is left out of the shares of the heat above. In grains of 100 nm, whose walls scatter every phonon, it is 0.57 W/(m K), or 100% as much. That includes 0.49 W/(m K) of tunnelling, which was calculated again with the walls' scattering added to the modes' widths. Of the heat in those grains, tunnelling aside, half is carried below 35 cm⁻¹ and nine tenths below 315, and the lowest three branches carry 61%. With tunnelling, the conductivity within such a grain is 0.55 W/(m K) along a, 0.59 along b and 0.57 along c. Tunnelling isn't calculated again for the mean values without four-phonon scattering and with one isotope of each element, but is held at 0.49 W/(m K).", "By the fitted force constants, the lowest optical mode at Γ is 57 cm⁻¹, with 51% of its kinetic energy on In and 38% on F (21% on F4); and the lowest mode of the waves that double the cell, at q = (1/2, 0, 0), is 17 cm⁻¹, with 40% of its kinetic energy on F (15% on F1 and 10% on F4), 36% on In and 23% on Ba. Under 40 cm⁻¹ the fit can be off by tens of cm⁻¹, and can hide a weak instability. A mode can be low because its atoms are heavy, so these shares needn't show which atom is held most loosely.", "At 600 K its phonons are strongly damped. Heat then also shifts their frequencies, which is left out, and can change the value by a third or more. The widths and the four-phonon share may be too high, and the conductivity too low, since the crystal has stiff bonds, with phonons up to 1146 cm⁻¹, and where such bonds swing, as in a molecular ion, this method can overstate four-phonon scattering.", "A separate calculation of its harmonic spectrum, by frozen waves, found no imaginary mode at its own wavevectors.", "The remaining notes are on the crystal's structure and ground state.", "The crystal's relaxation moved far from the starting structure."]}, "run_times": {"this_property": ["Drawing of randomly displaced supercells: 3 s on 4 vCPUs (AMD EPYC).", "r²SCAN+rVV10 single point, 226 runs: from 7 s (27 atoms, 2×2×2 k-mesh) to 19 s (36 atoms, 2×2×2 k-mesh) on 4 vCPUs (AMD EPYC), summing to 46 min.", "r²SCAN+rVV10 single point, 74 runs: from 6 s (45 atoms, 2×2×2 k-mesh) to 12 s (45 atoms, 12 k-points) on 16 vCPUs (AMD EPYC), summing to 10 min.", "r²SCAN DFPT permittivity and Born charges with their ground state (9 atoms, 84 k-points, further k-points of its own for the field's response): 7 s on 16 vCPUs (AMD EPYC).", "phono3py and FourPhonon, phonon Boltzmann transport with three-phonon scattering and randomly sampled four-phonon processes, after a fit of force constants to given forces (9 atoms, 1,001 three-phonon q-points): 9.8 min on 16 vCPUs (Intel Xeon).", "Together these used 8.4 vCPU-hours."]}}